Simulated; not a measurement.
{"material": "amorphous Ge₂Sc₂O₇ on Si", "family": "amorphous insulators on silicon, germanium and other cubic channels", "design": {"channel": "Si", "host": "Sc", "guest": "Ge", "share": 0.5, "nitrogen": 0}, "what": "one periodic stack of amorphous Ge₂Sc₂O₇ and Si(001), with two interfaces", "formula": "Sc22Ge22O93Si88", "method": "A stack is periodic, with two abrupt interfaces on Si(001), and has no native oxide, interlayer, hydrogen or fixed charge. The insulator has just enough extra anions to take the electrons of the faces' cut bonds. The insulator was melted and quenched between the faces by the learned potential PET-MAD, with every mass set to 25 u, under restraints that keep the channel whole, its back bonds free of anions, the anions apart and the film unpolarised. Then r²SCAN relaxed it for up to about eight steps at one k-point, with the channel's inner planes held, and lined up the two sides by the potentials at their atoms. The insulator's edges are medians over 6 cells of the glass alone, which PET-MAD quenched and r²SCAN relaxed. They are from PBE0 with 1/ε∞ of exact exchange, in one snapshot of PET-MAD's zero-point and 300 K vibrations. The channel's edges are HSE06's at r²SCAN's lattice, with the valence edge raised as spin–orbit coupling raises r²SCAN's. The code is our DFT code, but for the channel's lattice and spin–orbit shift and the glass's ε∞, which are VASP's.", "check_against_measurements": {"summary": "This method failed its check, against internal photoemission from one group on 12 channels and photoemission from seven groups on silicon. Between channels, a change in the insulator's conduction edge over the channel's valence edge was 0.68 eV off (root mean square), where 0.5 was allowed and predicting no change gives 0.70. A change of insulator was 0.69 eV off for electrons, against 0.64, and 0.87 for holes, against 0.92. Without silica, both were about twice as far off as predicting no change. Against internal photoemission, the conduction edges of insulators other than silica lay 0.5 eV too low on silicon, on average, and 0.5 eV too high on germanium. Barriers for holes were 0.7 eV too high on average, and Al₂O₃'s and HfO₂'s on silicon 0.9 to 2.3 eV too high. Nine of the alloy channels weren't compared, SiGe among them. The channel's gap, which the barrier for electrons subtracts, is unchecked, as are the density, the permittivity and the bonds.", "properties": {}}, "caveats": ["The potential feels no long-range field, and it sets where the ions near the interface end up, and so the interface's dipole. Melting eight pairs again in r²SCAN moved their mean barriers by up to 0.7 eV, and the standard errors leave that out.", "A stack has a gap if r²SCAN gives it over 0.3 eV at its one k-point. The others are averaged in, and the mean is unsound if they are the majority.", "By our own rule, a cell is partly crystallised if its cations' strongest Bragg peak is over half a perfect crystal's. Glassy ones have 0.15 to 0.4 of it, and some lie between.", "The hybrid's gaps of these glasses can miss those of real films by about 2 eV either way. Silica's is 9.9 eV against a measured 8.9 (Afanas'ev and Stesmans, 2000)."], "against_photoemission": "This very pair wasn't compared. In the check's LaScO₃ on Si, the insulator's conduction edge over the channel's valence edge is 0.18 eV below one group's measured value, and the barrier for holes is within 0.1 eV of what follows from that group's gap of the insulator. In the check's Sc₂O₃ on Si, the insulator's conduction edge over the channel's valence edge is 0.33 eV below one group's measured value, and the barrier for holes is 0.51 eV above what follows from that group's gap of the insulator. This design may miss by another amount.", "this_stack": {"electron_barrier_ev": 1.85, "hole_barrier_ev": 3.026, "r2scan_gap_at_one_k_point_ev": 0.136}, "mean_of_all_stacks": {"electron_barrier_ev": 1.202, "hole_barrier_ev": 3.672, "percent_with_a_gap": 60.0}, "partly_crystallised": false, "strongest_bragg_peak_of_the_cations": 0.182, "mean_atom_of_the_channel_faces": {"bonds_to_insulator_anions": 2.125, "bonds_to_insulator_cations": 0.0, "bonds_along_the_face": 0.0, "share_with_under_four_bonds": 0.0}, "largest_force_left_ev_angstrom": 0.357, "quench_ps": 14.4, "structure_from_learned_potential": {"lattice_angstrom": [[10.88, 0.0, 0.0], [0.0, 10.88, 0.0], [0.0, 0.0, 32.975]], "sites_fractional": [["Si", 0.9827, 0.9791, 0.4172], ["Si", 0.2672, 0.2732, 0.4126], ["Si", 0.9785, 0.4858, 0.4141], ["Si", 0.2648, 0.7699, 0.416], ["Si", 0.4885, 0.9637, 0.4147], ["Si", 0.7673, 0.2787, 0.4136], ["Si", 0.4825, 0.4774, 0.4118], ["Si", 0.783, 0.7598, 0.4169], ["Si", 0.1258, 0.3809, 0.3716], ["Si", 0.3793, 0.1203, 0.3751], ["Si", 0.1244, 0.8764, 0.373], ["Si", 0.3714, 0.6256, 0.3736], ["Si", 0.625, 0.3754, 0.3694], ["Si", 0.8741, 0.124, 0.3753], ["Si", 0.6316, 0.8627, 0.3732], ["Si", 0.8771, 0.6234, 0.3703], ["Si", 0.0001, 0.2486, 0.3318], ["Si", 0.2505, 0.0018, 0.3316], ["Si", 0.0025, 0.7508, 0.3305], ["Si", 0.2499, 0.5031, 0.3301], ["Si", 0.499, 0.2453, 0.3307], ["Si", 0.7492, 0.9997, 0.3321], ["Si", 0.5011, 0.7458, 0.3311], ["Si", 0.7496, 0.5022, 0.3294], ["Si", 0.125, 0.125, 0.2887], ["Si", 0.375, 0.375, 0.2887], ["Si", 0.125, 0.625, 0.2887], ["Si", 0.375, 0.875, 0.2887], ["Si", 0.625, 0.125, 0.2887], ["Si", 0.875, 0.375, 0.2887], ["Si", 0.625, 0.625, 0.2887], ["Si", 0.875, 0.875, 0.2887], ["Si", 0.0, 0.0, 0.2474], ["Si", 0.25, 0.25, 0.2474], ["Si", 0.0, 0.5, 0.2474], ["Si", 0.25, 0.75, 0.2474], ["Si", 0.5, 0.0, 0.2474], ["Si", 0.75, 0.25, 0.2474], ["Si", 0.5, 0.5, 0.2474], ["Si", 0.75, 0.75, 0.2474], ["Si", 0.125, 0.375, 0.2062], ["Si", 0.375, 0.125, 0.2062], ["Si", 0.125, 0.875, 0.2062], ["Si", 0.375, 0.625, 0.2062], ["Si", 0.625, 0.375, 0.2062], ["Si", 0.875, 0.125, 0.2062], ["Si", 0.625, 0.875, 0.2062], ["Si", 0.875, 0.625, 0.2062], ["Si", 0.0, 0.25, 0.165], ["Si", 0.25, 0.0, 0.165], ["Si", 0.0, 0.75, 0.165], ["Si", 0.25, 0.5, 0.165], ["Si", 0.5, 0.25, 0.165], ["Si", 0.75, 0.0, 0.165], ["Si", 0.5, 0.75, 0.165], ["Si", 0.75, 0.5, 0.165], ["Si", 0.125, 0.125, 0.1237], ["Si", 0.375, 0.375, 0.1237], ["Si", 0.125, 0.625, 0.1237], ["Si", 0.375, 0.875, 0.1237], ["Si", 0.625, 0.125, 0.1237], ["Si", 0.875, 0.375, 0.1237], ["Si", 0.625, 0.625, 0.1237], ["Si", 0.875, 0.875, 0.1237], ["Si", 0.0055, 0.9976, 0.083], ["Si", 0.2502, 0.2518, 0.0795], ["Si", 0.0014, 0.499, 0.0824], ["Si", 0.2542, 0.7445, 0.0829], ["Si", 0.5027, 0.0037, 0.0787], ["Si", 0.7497, 0.2473, 0.0826], ["Si", 0.4986, 0.4969, 0.0796], ["Si", 0.7468, 0.7497, 0.0826], ["Si", 0.1261, 0.383, 0.038], ["Si", 0.3706, 0.127, 0.0356], ["Si", 0.1191, 0.8587, 0.0437], ["Si", 0.3714, 0.6214, 0.0373], ["Si", 0.6291, 0.3695, 0.0402], ["Si", 0.8807, 0.1254, 0.0429], ["Si", 0.6342, 0.8729, 0.0377], ["Si", 0.8678, 0.6189, 0.0429], ["Si", 0.9826, 0.2672, 0.0008], ["Si", 0.2626, 0.955, 0.0006], ["Si", 0.9789, 0.7362, 0.9961], ["Si", 0.2054, 0.5423, 0.9932], ["Si", 0.475, 0.2319, 0.9792], ["Si", 0.8004, 0.9721, 0.0009], ["Si", 0.4891, 0.7592, 0.9976], ["Si", 0.7755, 0.4692, 0.0002], ["O", 0.4272, 0.1589, 0.9371], ["Ge", 0.6875, 0.4558, 0.5661], ["O", 0.3306, 0.9206, 0.7214], ["O", 0.9179, 0.2419, 0.5082], ["O", 0.1521, 0.4995, 0.6776], ["O", 0.705, 0.0813, 0.5269], ["Ge", 0.3259, 0.7698, 0.5691], ["Sc", 0.083, 0.1735, 0.4937], ["O", 0.984, 0.982, 0.763], ["O", 0.9388, 0.8271, 0.8613], ["O", 0.0925, 0.7646, 0.7135], ["O", 0.8347, 0.6792, 0.8093], ["O", 0.0343, 0.0312, 0.4588], ["O", 0.5492, 0.4956, 0.4546], ["Sc", 0.546, 0.4825, 0.9244], ["O", 0.6926, 0.1179, 0.8775], ["Ge", 0.7652, 0.2137, 0.5087], ["Sc", 0.0066, 0.6391, 0.8424], ["O", 0.9771, 0.0418, 0.8926], ["O", 0.5402, 0.6989, 0.9561], ["O", 0.5432, 0.3305, 0.881], ["Ge", 0.7883, 0.6322, 0.9179], ["Sc", 0.472, 0.014, 0.6091], ["O", 0.0946, 0.7347, 0.7943], ["O", 0.381, 0.8631, 0.9911], ["O", 0.6428, 0.015, 0.6315], ["O", 0.5898, 0.0016, 0.7424], ["O", 0.6052, 0.7736, 0.8346], ["O", 0.5328, 0.7558, 0.7509], ["O", 0.757, 0.6913, 0.4595], ["O", 0.8846, 0.8997, 0.6188], ["O", 0.8815, 0.3712, 0.9867], ["O", 0.1673, 0.9517, 0.8233], ["O", 0.7716, 0.9995, 0.953], ["Ge", 0.774, 0.8047, 0.84], ["O", 0.9826, 0.183, 0.8122], ["Ge", 0.3001, 0.0463, 0.8146], ["O", 0.9344, 0.3183, 0.6734], ["O", 0.0981, 0.8238, 0.6362], ["O", 0.1023, 0.6501, 0.9862], ["Sc", 0.5234, 0.3333, 0.4832], ["O", 0.9349, 0.7399, 0.5253], ["Ge", 0.2763, 0.2826, 0.7449], ["O", 0.2636, 0.3987, 0.8705], ["Sc", 0.2585, 0.7669, 0.8331], ["O", 0.9929, 0.3052, 0.8883], ["O", 0.3259, 0.997, 0.6416], ["O", 0.2736, 0.4567, 0.5971], ["Ge", 0.3608, 0.2085, 0.5388], ["O", 0.8807, 0.8709, 0.4256], ["O", 0.1688, 0.6418, 0.8723], ["O", 0.3731, 0.8713, 0.423], ["O", 0.5793, 0.2099, 0.8015], ["O", 0.7923, 0.148, 0.752], ["Sc", 0.7788, 0.9558, 0.7471], ["O", 0.7921, 0.9375, 0.8105], ["O", 0.8555, 0.1627, 0.6085], ["Ge", 0.7783, 0.7132, 0.513], ["Ge", 0.0565, 0.1724, 0.9102], ["Ge", 0.9006, 0.3119, 0.621], ["O", 0.674, 0.8235, 0.5258], ["O", 0.2298, 0.4935, 0.9475], ["Ge", 0.6291, 0.2035, 0.7475], ["O", 0.0347, 0.1924, 0.9623], ["O", 0.0193, 0.5574, 0.4533], ["Sc", 0.1803, 0.6693, 0.6534], ["Sc", 0.9685, 0.1472, 0.7309], ["O", 0.5625, 0.981, 0.4556], ["Ge", 0.6416, 0.2385, 0.8487], ["Ge", 0.1173, 0.4794, 0.5814], ["Sc", 0.0948, 0.6563, 0.4986], ["O", 0.122, 0.5068, 0.5302], ["O", 0.6578, 0.5795, 0.8863], ["Ge", 0.4675, 0.9031, 0.751], ["O", 0.3427, 0.833, 0.8813], ["Sc", 0.7564, 0.5187, 0.8337], ["O", 0.25, 0.1276, 0.7731], ["Ge", 0.5325, 0.6709, 0.7973], ["Sc", 0.5153, 0.7656, 0.896], ["Sc", 0.8977, 0.8939, 0.9206], ["Sc", 0.016, 0.7875, 0.5846], ["Ge", 0.9439, 0.3159, 0.8377], ["O", 0.0344, 0.3476, 0.5944], ["O", 0.429, 0.8964, 0.5604], ["O", 0.4451, 0.1666, 0.5806], ["O", 0.3185, 0.1919, 0.6995], ["Sc", 0.9751, 0.0001, 0.8269], ["O", 0.927, 0.8875, 0.9893], ["O", 0.3809, 0.6554, 0.8114], ["O", 0.1891, 0.2423, 0.4517], ["O", 0.2132, 0.7219, 0.4577], ["Sc", 0.3601, 0.2584, 0.8862], ["O", 0.0595, 0.6119, 0.6061], ["Ge", 0.7993, 0.0306, 0.6341], ["O", 0.6161, 0.1845, 0.9814], ["O", 0.8765, 0.3771, 0.4234], ["O", 0.7416, 0.7942, 0.8973], ["O", 0.1158, 0.0185, 0.7005], ["O", 0.3877, 0.361, 0.4263], ["O", 0.7753, 0.3321, 0.8397], ["O", 0.8632, 0.0377, 0.6854], ["O", 0.724, 0.5263, 0.9569], ["O", 0.4157, 0.588, 0.8995], ["O", 0.2109, 0.9813, 0.956], ["O", 0.3838, 0.9119, 0.7976], ["Sc", 0.1464, 0.8932, 0.7536], ["O", 0.2076, 0.1742, 0.5369], ["O", 0.4659, 0.3768, 0.9677], ["Ge", 0.0369, 0.4205, 0.7017], ["O", 0.8494, 0.8067, 0.7198], ["Sc", 0.9808, 0.8833, 0.6776], ["O", 0.3248, 0.7143, 0.6187], ["O", 0.754, 0.5733, 0.5387], ["O", 0.452, 0.1663, 0.4967], ["O", 0.9431, 0.5213, 0.7279], ["O", 0.6975, 0.2454, 0.4572], ["O", 0.3959, 0.3761, 0.5284], ["Sc", 0.3367, 0.9922, 0.9116], ["Ge", 0.2733, 0.0444, 0.6873], ["Ge", 0.3951, 0.4986, 0.565], ["O", 0.6169, 0.5379, 0.7965], ["O", 0.9037, 0.7121, 0.9494], ["O", 0.8882, 0.567, 0.8832], ["O", 0.1732, 0.7882, 0.5496], ["O", 0.3884, 0.101, 0.8541], ["O", 0.7806, 0.4111, 0.6062], ["O", 0.6674, 0.3371, 0.5285], ["O", 0.543, 0.4878, 0.5866], ["Ge", 0.2642, 0.5349, 0.8966], ["O", 0.3823, 0.6402, 0.5405], ["O", 0.091, 0.2928, 0.7318], ["Sc", 0.5708, 0.9664, 0.5148], ["Sc", 0.6184, 0.0773, 0.9295], ["Sc", 0.9543, 0.6852, 0.7492], ["O", 0.516, 0.9342, 0.9197], ["O", 0.2078, 0.1507, 0.8969], ["O", 0.9597, 0.4642, 0.8181]]}, "structure_after_r2scan": {"lattice_angstrom": [[10.88, 0.0, 0.0], [0.0, 10.88, 0.0], [0.0, 0.0, 32.975]], "sites_fractional": [["Si", 0.9835, 0.9805, 0.4172], ["Si", 0.2672, 0.2732, 0.4128], ["Si", 0.9763, 0.4881, 0.4148], ["Si", 0.2657, 0.7729, 0.4161], ["Si", 0.4884, 0.9668, 0.414], ["Si", 0.7675, 0.2797, 0.4144], ["Si", 0.4825, 0.4756, 0.4126], ["Si", 0.7822, 0.7635, 0.4166], ["Si", 0.1242, 0.3818, 0.3717], ["Si", 0.3777, 0.1212, 0.3739], ["Si", 0.1244, 0.8772, 0.3728], ["Si", 0.372, 0.6254, 0.3745], ["Si", 0.6245, 0.3751, 0.3698], ["Si", 0.874, 0.1255, 0.3755], ["Si", 0.6315, 0.8643, 0.3721], ["Si", 0.8754, 0.625, 0.3698], ["Si", 0.9998, 0.249, 0.3322], ["Si", 0.2499, 0.0011, 0.3315], ["Si", 0.0028, 0.7514, 0.3307], ["Si", 0.25, 0.5033, 0.3308], ["Si", 0.4992, 0.2458, 0.3308], ["Si", 0.7505, 0.0006, 0.3322], ["Si", 0.5003, 0.7453, 0.3315], ["Si", 0.749, 0.5014, 0.3298], ["Si", 0.125, 0.125, 0.2887], ["Si", 0.375, 0.375, 0.2887], ["Si", 0.125, 0.625, 0.2887], ["Si", 0.375, 0.875, 0.2887], ["Si", 0.625, 0.125, 0.2887], ["Si", 0.875, 0.375, 0.2887], ["Si", 0.625, 0.625, 0.2887], ["Si", 0.875, 0.875, 0.2887], ["Si", 0.0, 0.0, 0.2474], ["Si", 0.25, 0.25, 0.2474], ["Si", 0.0, 0.5, 0.2474], ["Si", 0.25, 0.75, 0.2474], ["Si", 0.5, 0.0, 0.2474], ["Si", 0.75, 0.25, 0.2474], ["Si", 0.5, 0.5, 0.2474], ["Si", 0.75, 0.75, 0.2474], ["Si", 0.125, 0.375, 0.2062], ["Si", 0.375, 0.125, 0.2062], ["Si", 0.125, 0.875, 0.2062], ["Si", 0.375, 0.625, 0.2062], ["Si", 0.625, 0.375, 0.2062], ["Si", 0.875, 0.125, 0.2062], ["Si", 0.625, 0.875, 0.2062], ["Si", 0.875, 0.625, 0.2062], ["Si", 0.0, 0.25, 0.165], ["Si", 0.25, 0.0, 0.165], ["Si", 0.0, 0.75, 0.165], ["Si", 0.25, 0.5, 0.165], ["Si", 0.5, 0.25, 0.165], ["Si", 0.75, 0.0, 0.165], ["Si", 0.5, 0.75, 0.165], ["Si", 0.75, 0.5, 0.165], ["Si", 0.125, 0.125, 0.1237], ["Si", 0.375, 0.375, 0.1237], ["Si", 0.125, 0.625, 0.1237], ["Si", 0.375, 0.875, 0.1237], ["Si", 0.625, 0.125, 0.1237], ["Si", 0.875, 0.375, 0.1237], ["Si", 0.625, 0.625, 0.1237], ["Si", 0.875, 0.875, 0.1237], ["Si", 0.0049, 0.9983, 0.0835], ["Si", 0.2448, 0.2551, 0.0807], ["Si", 0.9993, 0.5027, 0.0827], ["Si", 0.2532, 0.7453, 0.0827], ["Si", 0.4985, 0.0078, 0.0785], ["Si", 0.7495, 0.2508, 0.0847], ["Si", 0.4963, 0.4947, 0.0783], ["Si", 0.7442, 0.7533, 0.0829], ["Si", 0.1242, 0.3872, 0.0383], ["Si", 0.3544, 0.1274, 0.036], ["Si", 0.1181, 0.8608, 0.0435], ["Si", 0.3687, 0.6223, 0.0363], ["Si", 0.6351, 0.3683, 0.0387], ["Si", 0.879, 0.1303, 0.0457], ["Si", 0.6303, 0.8773, 0.0378], ["Si", 0.8691, 0.6276, 0.0436], ["Si", 0.977, 0.2722, 0.0038], ["Si", 0.2588, 0.9565, 0.001], ["Si", 0.9814, 0.747, 0.9991], ["Si", 0.2008, 0.5462, 0.9935], ["Si", 0.4537, 0.2466, 0.9839], ["Si", 0.7966, 0.9813, 0.0035], ["Si", 0.486, 0.7638, 0.9981], ["Si", 0.7797, 0.4811, 0.0017], ["O", 0.4562, 0.152, 0.9445], ["Ge", 0.6868, 0.464, 0.5659], ["O", 0.3291, 0.9463, 0.7284], ["O", 0.9201, 0.2423, 0.5085], ["O", 0.1502, 0.5145, 0.6773], ["O", 0.705, 0.0853, 0.5282], ["Ge", 0.3248, 0.7781, 0.5673], ["Sc", 0.0841, 0.1726, 0.4939], ["O", 0.9865, 0.0069, 0.7635], ["O", 0.9435, 0.8434, 0.8631], ["O", 0.0913, 0.7813, 0.7139], ["O", 0.8368, 0.6959, 0.8104], ["O", 0.0358, 0.0295, 0.4591], ["O", 0.5481, 0.4934, 0.4558], ["Sc", 0.5439, 0.504, 0.9282], ["O", 0.6938, 0.1277, 0.8756], ["Ge", 0.767, 0.2167, 0.5097], ["Sc", 0.0051, 0.6541, 0.8432], ["O", 0.9893, 0.0547, 0.8945], ["O", 0.5367, 0.7017, 0.9564], ["O", 0.5494, 0.3419, 0.8847], ["Ge", 0.7882, 0.6506, 0.9201], ["Sc", 0.4719, 0.0201, 0.61], ["O", 0.0915, 0.7561, 0.7951], ["O", 0.3823, 0.8716, 0.9903], ["O", 0.6435, 0.0254, 0.6306], ["O", 0.5967, 0.0298, 0.742], ["O", 0.6124, 0.791, 0.8362], ["O", 0.5404, 0.7863, 0.7526], ["O", 0.7538, 0.6958, 0.459], ["O", 0.8858, 0.9137, 0.6179], ["O", 0.878, 0.3754, 0.9875], ["O", 0.1787, 0.9712, 0.8217], ["O", 0.769, 0.0199, 0.9559], ["Ge", 0.78, 0.8225, 0.8419], ["O", 0.9845, 0.1988, 0.8193], ["Ge", 0.3107, 0.0729, 0.817], ["O", 0.9353, 0.3311, 0.6735], ["O", 0.0975, 0.8345, 0.6357], ["O", 0.0986, 0.6535, 0.9873], ["Sc", 0.5257, 0.3323, 0.4844], ["O", 0.9301, 0.7483, 0.5252], ["Ge", 0.2767, 0.3067, 0.7455], ["O", 0.2667, 0.4076, 0.8708], ["Sc", 0.2549, 0.7865, 0.8348], ["O", 0.9956, 0.3219, 0.8937], ["O", 0.337, 0.0019, 0.6472], ["O", 0.2733, 0.4669, 0.5965], ["Ge", 0.3595, 0.2128, 0.5409], ["O", 0.8803, 0.8731, 0.4251], ["O", 0.1689, 0.6532, 0.8717], ["O", 0.3742, 0.8744, 0.4231], ["O", 0.5837, 0.2306, 0.8019], ["O", 0.7994, 0.1692, 0.7513], ["Sc", 0.7852, 0.9774, 0.7491], ["O", 0.7987, 0.9549, 0.812], ["O", 0.853, 0.1777, 0.6076], ["Ge", 0.7736, 0.7212, 0.5124], ["Ge", 0.0595, 0.1875, 0.9148], ["Ge", 0.9007, 0.3253, 0.6208], ["O", 0.6669, 0.8298, 0.5246], ["O", 0.2183, 0.5004, 0.9468], ["Ge", 0.6355, 0.2242, 0.7478], ["O", 0.0208, 0.1887, 0.9661], ["O", 0.0157, 0.5637, 0.4532], ["Sc", 0.1822, 0.6825, 0.6527], ["Sc", 0.9692, 0.165, 0.7254], ["O", 0.5642, 0.991, 0.4541], ["Ge", 0.6423, 0.256, 0.8498], ["Ge", 0.1175, 0.4905, 0.581], ["Sc", 0.0905, 0.6656, 0.4982], ["O", 0.1216, 0.5173, 0.5298], ["O", 0.6526, 0.6001, 0.889], ["Ge", 0.4745, 0.9338, 0.7542], ["O", 0.3369, 0.8461, 0.8834], ["Sc", 0.7542, 0.5369, 0.8353], ["O", 0.2585, 0.164, 0.7784], ["Ge", 0.5371, 0.6958, 0.7974], ["Sc", 0.5111, 0.7697, 0.8944], ["Sc", 0.9038, 0.9094, 0.9234], ["Sc", 0.0153, 0.7981, 0.584], ["Ge", 0.9455, 0.3338, 0.843], ["O", 0.0357, 0.3583, 0.5947], ["O", 0.4255, 0.9073, 0.5599], ["O", 0.4371, 0.176, 0.5844], ["O", 0.3186, 0.2099, 0.7013], ["Sc", 0.9811, 0.0187, 0.8285], ["O", 0.9205, 0.8977, 0.9916], ["O", 0.3869, 0.6871, 0.8135], ["O", 0.191, 0.2412, 0.4522], ["O", 0.2114, 0.7294, 0.458], ["Sc", 0.3644, 0.2812, 0.8959], ["O", 0.06, 0.6232, 0.6056], ["Ge", 0.7995, 0.0436, 0.6326], ["O", 0.5906, 0.2604, 0.0053], ["O", 0.8753, 0.3794, 0.4243], ["O", 0.7474, 0.8128, 0.8994], ["O", 0.1172, 0.0353, 0.7003], ["O", 0.3874, 0.3596, 0.4261], ["O", 0.7768, 0.3513, 0.8442], ["O", 0.8658, 0.0539, 0.6836], ["O", 0.7268, 0.5385, 0.9583], ["O", 0.4103, 0.598, 0.9006], ["O", 0.2043, 0.9773, 0.9562], ["O", 0.4121, 0.951, 0.8031], ["Sc", 0.1421, 0.9099, 0.7544], ["O", 0.207, 0.1765, 0.5375], ["O", 0.4331, 0.3771, 0.9597], ["Ge", 0.0362, 0.4366, 0.7021], ["O", 0.8526, 0.8282, 0.7214], ["Sc", 0.9819, 0.898, 0.6769], ["O", 0.3239, 0.7265, 0.6173], ["O", 0.7499, 0.5801, 0.5373], ["O", 0.4551, 0.1644, 0.5005], ["O", 0.9428, 0.5367, 0.7285], ["O", 0.6989, 0.2463, 0.4582], ["O", 0.3955, 0.3788, 0.5284], ["Sc", 0.3375, 0.0018, 0.9144], ["Ge", 0.2765, 0.0616, 0.6902], ["Ge", 0.3942, 0.5055, 0.5639], ["O", 0.6173, 0.5602, 0.7974], ["O", 0.9082, 0.7257, 0.9505], ["O", 0.8829, 0.5854, 0.8838], ["O", 0.1711, 0.796, 0.5487], ["O", 0.3813, 0.1224, 0.8614], ["O", 0.7825, 0.4275, 0.6065], ["O", 0.67, 0.3412, 0.5295], ["O", 0.5415, 0.4941, 0.586], ["Ge", 0.2593, 0.5441, 0.8969], ["O", 0.3816, 0.6474, 0.5394], ["O", 0.0909, 0.3093, 0.7319], ["Sc", 0.5667, 0.9767, 0.5136], ["Sc", 0.6202, 0.0751, 0.9254], ["Sc", 0.9541, 0.7022, 0.7496], ["O", 0.5187, 0.9363, 0.9177], ["O", 0.2172, 0.1781, 0.9116], ["O", 0.9626, 0.479, 0.821]]}, "definitions": "The barrier for holes is the channel's valence edge less the insulator's, and that for electrons is the insulator's conduction edge less the channel's. By our own rule, the glass's valence edge passes over one filled level for every 20 anions, which in oxides usually puts it 0.2 to 0.7 eV under the highest, and with nitrogen can put it further. Its conduction edge passes over up to as many empty levels that are spread over fewer than ten atoms.", "run_times": ["r²SCAN and HSE06 on the channel's crystal in our DFT code (8 atoms): 26 s on 16 vCPUs (Intel Xeon).", "melt, quench and vibrations of the glass with PET-MAD, 6 runs (110 atoms): 2,510 to 2,590 s each on 4 vCPUs (AMD EPYC).", "r²SCAN relaxation of the glass in our DFT code, 6 runs (110 atoms): 174 to 908 s each on 16 vCPUs (AMD EPYC, Intel Xeon).", "levels of the glass in our DFT code, once with HSE06 and twice with dielectric-dependent PBE0, 6 runs (110 atoms): 329 to 1,428 s each on 16 vCPUs (AMD EPYC).", "melt and quench of the insulator on the channel with PET-MAD, 10 runs (225 atoms): 663 to 1,598 s each on 16 vCPUs (AMD EPYC, Intel Xeon).", "r²SCAN relaxation of the stack in our DFT code, 10 runs (225 atoms): 135 to 292 s each on 16 vCPUs (AMD EPYC, Intel Xeon)."]}